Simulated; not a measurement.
{"formula": "BaGa2GeO6", "space_group": "C2/c", "property": "dielectric response", "method": {"name": "r²SCAN perturbation theory, at 0 K", "program": "dft", "known_error": "In our tests against measurements, in r²SCAN, electronic permittivities of main-group and closed-shell compounds were typically 4% too high (65 crystals)."}, "notes": ["The indices and the reflectance, at normal incidence, hold well below the gap and above the vibrations, and the polarisability is by Clausius and Mossotti's relation. A single permittivity is a mean over directions, and the single index and the reflectance follow from the mean electronic permittivity. The principal indices are listed lowest first, and the birefringence is their spread.", "Tensors have x along a and y in the plane of a and b, and a Born tensor is that of the atom at its site's listed position, with a row for each direction of the field. An element's sites are numbered in the structure's order.", "The listed frequencies are harmonic, at Γ and transverse, with each degenerate set given once, and a negative one is imaginary. Stability away from Γ wasn't calculated.", "The remaining notes are on the crystal's structure and ground state.", "The gap in r²SCAN is typically 20 to 30% too narrow, by our tests."], "caution": "Some of these results are doubtful; see the notes after them.", "values": {"static_permittivity": null, "electronic_permittivity": 3.17, "ionic_permittivity": null, "refractive_index": 1.78, "principal_refractive_indices": [1.744, 1.748, 1.851], "birefringence": 0.107, "reflectance_below_the_gap": 0.079, "electronic_polarisability_Å3_per_formula_unit": 15.3, "static_permittivity_tensor": null, "electronic_permittivity_tensor": [[3.16, 0, -0.17], [0, 3.04, 0], [-0.17, 0, 3.32]], "born_charges_e": [{"site": "Ba", "mean": 2.63, "tensor": [[2.53, 0, -0.43], [0, 2.65, 0], [-0.47, 0, 2.7]]}, {"site": "Ga", "mean": 2.88, "tensor": [[2.98, 0.5, -0.08], [0.04, 2.54, -0.04], [-0.21, -0.03, 3.12]]}, {"site": "Ge", "mean": 3.2, "tensor": [[3.18, 0, -0.1], [0, 3.07, 0], [0.2, 0, 3.34]]}, {"site": "O1", "mean": -1.93, "tensor": [[-2.38, 0.39, -0.11], [0.52, -1.65, 0.16], [-0.17, 0.17, -1.76]]}, {"site": "O2", "mean": -1.95, "tensor": [[-1.64, -0.56, -0.03], [-0.48, -2.07, -0.68], [-0.02, -0.66, -2.14]]}, {"site": "O3", "mean": -1.91, "tensor": [[-1.81, 0.01, 0.48], [0.24, -1.67, -0.66], [0.53, -0.36, -2.24]]}], "infrared_active_frequencies_cm-1": [56, 84, 94, 133, 172, 189, 193, 207, 222, 228, 230, 250, 284, 326, 343, 354, 405, 434, 435, 466, 475, 666, 693, 788, 828, 887, 896], "permittivity_that_each_adds": null, "other_optical_frequencies_cm-1": [-29, 60, 69, 78, 93, 112, 129, 155, 175, 198, 203, 227, 239, 251, 269, 300, 317, 353, 376, 409, 428, 433, 517, 533, 673, 691, 779, 792, 881, 894], "highest_polar_longitudinal_frequency_cm-1": 917}, "structure": {"cell": {"a": 11.437, "b": 9.546, "c": 6.595, "beta": 122.06}, "sites": [["Ba", "4e", 0, 0.1972, 0.25], ["Ga", "8f", 0.2046, 0.4414, 0.1339], ["Ge", "4e", 0, 0.8153, 0.25], ["O", "8f", 0.104, 0.0813, 0.6888], ["O", "8f", 0.1092, 0.2759, 0.0106], ["O", "8f", 0.1722, 0.445, 0.3846]], "relaxed_in": "r²SCAN", "starting_structure": "a calculated one from the Alexandria database"}, "ground_state": {"method": "r²SCAN", "program": "dft", "energy_above_hull_meV_per_atom": 102, "magnetic_order": "none"}, "notes_on_the_results": {"notes": ["The static permittivity is too unsure to count as a result. A vibration at Γ is imaginary, at 29i cm⁻¹, so in r²SCAN the crystal would distort, unless zero-point motion or heat holds it. The ions' response holds only at a minimum. Moving the atoms along the vibration at 29i cm⁻¹ would lower the space group to P-1. As calculated, the static permittivity would be 8.55 along b, and from 7.41 to 12.0 in the plane of a and c, with a mean of 9.31.", "The lowest optical vibration's kinetic energy is 63% Ba and 25% O, and the highest one's 96% O.", "By site, the lowest vibration's kinetic energy is 63% Ba, 13% O1 and 11% O3.", "The structure's symmetry forbids piezoelectricity."]}, "run_times": {"this_property": ["r²SCAN DFPT Γ-point phonons, permittivity and Born charges with their ground state (20 atoms, 32 k-points, further k-points of its own for the field's response): 55 s on 16 vCPUs (Intel Xeon)."]}}